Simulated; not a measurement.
{"step": "Ir(C2H4)2(Cp)* → Ir(C2H4)(Cp)* + C2H4*", "covered_by": "(Cp)*, 3 in the cell, or 1.6 a nm²", "abbreviations": {"Cp": "cyclopentadienyl, C5H5"}, "face": "Ir(211)", "about": "Part of a network of reactions for the thermal atomic layer deposition of Ir on itself. The slab was cut from the crystal at rev-vdW-DF2's lattice (a = 3.859 Å), and is 8.5 Å thick, with its lowest 50% of atoms held. It has (111) terraces three atoms wide, between (100) steps. In rev-vdW-DF2's tests of this slab with Cl, CO and an adatom, a finer k-mesh than the energies' moved an energy of adsorption by up to 0.008 eV (0.4%), a wider cell (where the site was the same) by 0.009 eV (0.5%), and more held layers by 0.02 eV (1.2%), where the percentages are of those energies' mean size.", "method": "Plane-wave PAW DFT in our DFT code. rev-vdW-DF2 made the structures and vibrations, from starts that learned potentials proposed, and r²SCAN+rVV10, optB88-vdW and RPBE are single points on those structures. optB88-vdW is close kin to rev-vdW-DF2, so their agreement shows little. RPBE has no dispersion, so it binds large fragments too weakly, to the slab and to each other. A star marks what is adsorbed. Energies are electronic, with no zero-point energy unless they say so. PET-MAD ran with D3 dispersion. The slab is Ir120, with its lowest 60 atoms held, in a cell of 1.82 nm² by 25 Å, with a dipole correction. Its k-mesh is 2×2 shifted for structures and 2×2 shifted for energies, which are extrapolated from a Gaussian smearing of 0.2 eV. Each energy had a search for lower electronic states. rev-vdW-DF2's also tested for a magnet, and the other methods have spin only where it found one. In a bond or a structure the slab's atoms are marked (s) and the layer's (l), and z is from the slab's highest atom under the layer alone. Atoms count as bonded within 1.22 times the sum of their covalent radii plus 0.1 Å, and hollows of different stacking aren't told apart. Wavenumbers are with the slab held still, so by the reduced mass the stretch of a bond to one of its atoms is too low, by up to about half where that atom is much the lighter. The layer is held still too, so the stretch of a heavy atom's bond to one of its light atoms can be several times too low. The layer's copies are spectators, and whatever the equation names is added to them. Every structure has that same count, which stay whole on the slab but are arranged anew, and its energy is taken against the layer alone, as its own search arranged it, which needn't be the lowest way. What is added can squeeze the spectators into the rest of a small cell, which can cost more than on a wide face at this coverage. Only a metal atom that is added, bare or in a complex, may bond to spectators, and not if one of its ligands is their like. Any other bond to one counts as another species, and so as another step. Whether such a layer would form, or last at a process's temperature, isn't tested here. Each reactant and product is at its lowest found, in a cell of its own with the whole layer. But Ir(C2H4)2(Cp)* was sought by landing the free molecule, so a lower form may lie behind a barrier. A path may pass through such a form, and the values still count from the given one.", "the_layer_alone_in_rev-vdW-DF2": {"copies_by_their_bonds": {"C to 1 Ir (×5)": 3}}, "search": "The learned potential PET-MAD began 32 scans, tried tops in 96 further arrangements of the spectators, and refined the lowest. DFT tried 3 of its lowest paths, and a lower one may exist. Moves between sites, of the spectators too, are taken to be faster than the step.", "known_errors": ["Against 15 barriers of small molecules on Ru, Rh, Ir and NiAl, derived from measurements (three are those of functionals that match molecular beams, one of them RPBE), the mean absolute error was 0.41 eV (46% of the mean size) in rev-vdW-DF2, 0.50 (55%) in r²SCAN+rVV10, 0.35 (39%) in optB88-vdW and 0.16 (18%) in RPBE. On average rev-vdW-DF2 put the 7 from the gas 0.56 eV (77%) too low, the 5 splittings on the surface 0.29 eV (31%) too low and the 3 recombinations 0.28 eV (22%) too high. In rev-vdW-DF2, 29 differences between them of over 0.2 eV (0.87 on average) were 58% off, and 86% had the right sign. So rev-vdW-DF2 missed our pass mark (0.2 eV and 25%, with differences under 50% off and 85% right in sign). RPBE met it. Trends between faces are barely tested. No measured case had a halogen, a precursor or a large ligand, or was on Mo or a silicide.", "In all 26 whole reactions that were checked against tabulated enthalpies (of metal halides, carbonyls and RuO₄), all four methods put the way from the gaseous precursor to the film too far uphill, by a mean 1.6 to 1.9 eV a molecule (47% to 57% of the mean size). Their spread doesn't show this error, and how it's shared among the steps is unknown.", "That check is of clean faces. Among spectators only two values were checked, water's binding among O on Ru and CO's barrier to burning among O on Rh (with 0.44 of a layer, against the measured 0.5), and the mean absolute error was 0.18 eV (20% of the mean size) in rev-vdW-DF2, 0.33 (37%) in r²SCAN+rVV10, 0.18 (21%) in optB88-vdW and 0.27 (30%) in RPBE. These are too few for a pass.", "A lower arrangement may exist. A fragment that is no step's reactant has seldom had such a start.", "Of 161 random states and tops on covered faces, a search twice as long from another seed found one lower by over 0.1 eV for 29 (18%), by 1.12 eV at most, and only a higher one for 25. It found one for 1 of the 2 that had none.", "In 14 random cases with no spin in the narrower cells, VASP's r²SCAN+rVV10 gave the saddles' heights over their two ends within 0.008 eV of this program's on average (1.0% of their mean size), and 0.04 eV at worst."], "outcome": "The top is a saddle that was converged on DFT's forces, with a negative curvature along its mode. DFT relaxations from its two sides gave the structures before and after it. Those could stop at 0.05 eV/Å, so either may be a shelf and no true minimum.", "top_above_the_reactants_eV": {"covered": {"rev-vdW-DF2": 0.43, "r²SCAN+rVV10": 0.42, "optB88-vdW": 0.56, "RPBE": 0.56, "range": "0.14 eV, 28% of their mean size (0.14 eV without RPBE)"}}, "top_above_the_free_molecule_eV": {"covered": {"rev-vdW-DF2": -2.53, "r²SCAN+rVV10": -3.18, "optB88-vdW": -2.25, "RPBE": 1.26, "range": "4.44 eV, 193% of their mean size (0.93 eV without RPBE)", "signs": "differ, but only by RPBE's"}}, "entrance": "PET-MAD pressed the molecule through the layer onto the slab and lifted it off in several ways, and DFT relaxed only the highest point of the lowest one or two, with the height of its centre held and springs that keep its bonds from stretching far, which can raise it. A point whose layer then moved by over 0.8 Å is passed over, so the easiest way in may be lower. It lay 4.3 Å from the slab, and at -0.12 eV against the free molecule in rev-vdW-DF2. So no clear barrier over the gas was seen, but the potential may hide one further in.", "rates": {"about": "By transition-state theory, at kT/h over the highest in free energy of the top and the two sides, with no tunnelling, diffusion or count of equivalent paths. Where two fragments meet, a constant is per site, and is to be multiplied by both coverages. The adsorbate's atoms vibrate harmonically on a rigid slab, with imaginary modes and those under 50 cm⁻¹ raised to that, which understates the entropy of what is loosely bound. They leave out the layer's own vibrations and the entropy of its arrangements. The products apart have no energy here, so no rise to them is counted.", "°C": [200, 300, 400], "forward": {"rev-vdW-DF2_zero_point_change_to_the_top_eV": -0.08, "rev-vdW-DF2_prefactor_over_the_top_at_300_°C_per_s": "1.1e+13", "log10_rate_constant_per_s": {"rev-vdW-DF2": [9.2, 10.0, 10.5], "r²SCAN+rVV10": [9.4, 10.1, 10.6], "optB88-vdW": [7.9, 8.9, 9.5], "RPBE": [7.8, 8.8, 9.5], "range": [1.6, 1.3, 1.1], "range_without_RPBE": [1.5, 1.2, 1.1]}}, "from_the_gas": {"about": "Of an ideal gas that is trapped at every collision, and then either leaves or takes this step, on 15 sites a nm². It assumes a free way to where the path begins, which may be a ready hole in the layer, so the real chance may be orders of magnitude lower.", "collisions_per_site_and_s_at_10_Pa": [4600.0, 4100.0, 3800.0], "log10_chance_per_collision_if_the_way_in_is_free": {"rev-vdW-DF2": [0.0, 0.0, 0.0], "r²SCAN+rVV10": [0.0, 0.0, 0.0], "optB88-vdW": [0.0, 0.0, 0.0], "RPBE": [-20.2, -17.9, -16.3], "range": [20.2, 17.9, 16.3], "range_without_RPBE": [0.0, 0.0, 0.0]}}}, "in_rev-vdW-DF2": {"apart": {"Ir(C2H4)2(Cp)*": "Ir to 5 Ir; C to 1 Ir (×6)"}, "along_the_path": {"before": {"eV_against_the_top_on_the_structures_mesh": -0.49, "parting_Ir1–C2_Å": 2.17, "bonded": "Ir to 5 Ir; C to 1 Ir (×6)"}, "top": {"eV_against_the_top_on_the_structures_mesh": 0.0, "parting_Ir1–C2_Å": 2.43, "bonded": "Ir to 5 Ir; C to 1 Ir (×7)"}, "after": {"eV_against_the_top_on_the_structures_mesh": -0.87, "parting_Ir1–C2_Å": 3.23, "bonded": "Ir to 5 Ir; C to 1 Ir (×7)"}}, "at_the_top": {"bonds_to_the_slab_Å": {"Ir1–Ir(s)": [2.61, 2.63, 2.64, 2.82, 2.82], "C2–Ir(s)": [2.31], "C5–Ir(s)": [2.17], "C8–Ir(s)": [2.12], "C14–Ir(s)": [2.24], "C16–Ir(s)": [2.19], "C18–Ir(s)": [2.18], "C20–Ir(s)": [2.28]}, "own_bonds_Å": {"Ir1–C2": 2.43, "C2–H3": 1.15, "C2–C5": 1.49, "Ir1–C11": 2.16, "C8–C11": 1.5, "C14–C16": 1.43, "C16–C18": 1.49, "C18–C20": 1.43, "Ir1–C22": 2.13, "C14–C22": 1.48, "C20–C22": 1.48}, "bader_charge_e": -0.43, "bader_charges_e": {"Ir1": 0.3, "C2": -0.26, "C5": -0.08, "C8": -0.1, "C11": -0.1, "C14": -0.1, "C16": -0.09, "C18": -0.09, "C20": -0.09, "C22": -0.1}, "work_function_eV": {"the_layer_alone": 4.24, "with_it": 3.91}, "wavenumbers_cm-1": "549i 91 111 115 150 172 178 190 221 227 250 286 313 336 360 376 402 426 467 494 585 630 643 667 745 754 757 777 783 832 868 886 897 920 927 957 979 985 1011 1026 1028 1038 1041 1044 1133 1140 1197 1228 1260 1286 1324 1337 1364 1369 1380 1408 2467 2866 2869 2882 2954 2972 2976 3017 3027 3076 3089 3122 3159", "to_the_nearest_spectators_Å": ["H17–H(l) 1.77", "H7–H(l) 1.80", "H19–H(l) 2.13"]}}, "notes": ["The clean face's top is no saddle.", "In RPBE the reactant lies above the free molecule at this structure, so barriers and rates from that state mean little there."], "doubts": ["Some of these results are doubtful; see the notes after them."], "notes_on_the_results": {"doubts": ["Ir(C2H4)2(Cp)* has a ring that lies on the surface, and holds its Ir by only one carbon, so it's well on the way to splitting.", "Ir(C2H4)2(Cp)* on the clean face has a ring that lies on the slab, and holds its Ir by only one carbon, so it's well on the way to splitting.", "In rev-vdW-DF2 1 of 5 starts of Ir(C2H4)2(Cp)* on the clean face didn't stay as they were. The lowest of those became Ir(CH2CH)(C2H4)(Cp)* + H*, 0.21 eV above the given state, which may be short-lived.", "On PET-MAD 14 of 112 starts of Ir(C2H4)2(Cp)* on the clean face broke up, so it may split as it lands. Its state is only the lowest that stayed whole."]}, "run_times": ["a search for a fragment's layers with the learned potential PET-MAD (220 atoms): 7,544 s on 16 vCPUs (AMD EPYC).", "anneals by molecular dynamics, and relaxations with a learned potential, and not DFT (150 atoms): 92 s on one shared H100.", "relaxations with a learned potential, and not DFT (150 atoms): 2 s on one shared H100.", "rev-vdW-DF2 relaxation of a slab in our DFT code, 4 runs (150 atoms): 554 to 1,380 s each on 16 vCPUs (AMD EPYC).", "rev-vdW-DF2 single point on a slab in our DFT code, with a search for lower electronic states, 4 runs (150 to 173 atoms): 77 to 836 s each on 16 vCPUs (AMD EPYC, Intel Xeon).", "a search for a fragment's poses with the learned potential PET-MAD (143 atoms): 3,011 s on 16 vCPUs (Intel Xeon).", "a search for a step's saddles with the learned potential PET-MAD, 2 runs (143 to 173 atoms): 1,935 to 4,160 s each on 16 vCPUs (AMD EPYC, Intel Xeon).", "a search for a fragment's poses among spectators with the learned potential PET-MAD (173 atoms): 2,314 s on 16 vCPUs (Intel Xeon).", "rev-vdW-DF2 search for a saddle and its ends in our DFT code, with the learned potential PET-MAD choosing the steps (173 atoms): 9,651 s on 16 vCPUs (Intel Xeon).", "r²SCAN+rVV10 single point on a slab in our DFT code, with a search for lower electronic states, 2 runs (150 to 173 atoms): 275 to 281 s each on 16 vCPUs (AMD EPYC).", "optB88-vdW single point on a slab in our DFT code, with a search for lower electronic states, 2 runs (150 to 173 atoms): 124 to 316 s each on 16 vCPUs (Intel Xeon).", "RPBE single point on a slab in our DFT code, with a search for lower electronic states, 2 runs (150 to 173 atoms): 76 to 284 s each on 16 vCPUs (AMD EPYC, Intel Xeon).", "rev-vdW-DF2 force constants of an adsorbate by finite differences in our DFT code, 4 runs (173 atoms): 1,444 to 1,791 s each on 16 vCPUs (AMD EPYC, Intel Xeon)."]}